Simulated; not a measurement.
{"step": "Ru(C6H6)(tmm)* → Ru(CH2C(CH)CH2)(C6H6)* + H*", "covered_by": "O*, 20 in the cell, or 12.6 a nm²", "abbreviations": {"tmm": "trimethylenemethane, C4H6", "C6H6": "benzene, C6H6"}, "face": "Ru(0001)", "about": "Part of a network of reactions for the thermal atomic layer deposition of Ru on itself. The slab was cut from the crystal at rev-vdW-DF2's lattice (a = 2.711, c = 4.276 Å), and is 6.4 Å thick, with its lowest 50% of atoms held. In rev-vdW-DF2's tests of this slab with Cl, CO and an adatom, a finer k-mesh than the energies' moved an energy of adsorption by up to 0.01 eV (0.5%), a wider cell (where the site was the same) by 0.01 eV (0.6%), and more held layers by 0.07 eV (3.3%), where the percentages are of those energies' mean size.", "method": "Plane-wave PAW DFT in our DFT code. rev-vdW-DF2 made the structures and vibrations, from starts that learned potentials proposed, and r²SCAN+rVV10, optB88-vdW and RPBE are single points on those structures. optB88-vdW is close kin to rev-vdW-DF2, so their agreement shows little. RPBE has no dispersion, so it binds large fragments too weakly, to the slab and to each other. A star marks what is adsorbed. Energies are electronic, with no zero-point energy unless they say so. PET-MAD ran with D3 dispersion. The slab is Ru100, with its lowest 50 atoms held, in a cell of 1.59 nm² by 27.5 Å, with a dipole correction. Its k-mesh is 2×2 shifted for structures and 3×3 shifted for energies, which are extrapolated from a Gaussian smearing of 0.2 eV. Each energy had a search for lower electronic states. rev-vdW-DF2's also tested for a magnet, and the other methods have spin only where it found one. In a bond or a structure the slab's atoms are marked (s) and the layer's (l), and z is from the slab's highest atom under the layer alone. Atoms count as bonded within 1.22 times the sum of their covalent radii plus 0.1 Å, and hollows of different stacking aren't told apart. Wavenumbers are with the slab held still, so by the reduced mass the stretch of a bond to one of its atoms is too low, by up to about half where that atom is much the lighter. The layer is held still too, so the stretch of a heavy atom's bond to one of its light atoms can be several times too low. The layer's copies are spectators, and whatever the equation names is added to them. Every structure has that same count, which stay whole on the slab but are arranged anew, and its energy is taken against the layer alone, as its own search arranged it, which needn't be the lowest way. What is added can squeeze the spectators into the rest of a small cell, which can cost more than on a wide face at this coverage. Only a metal atom that is added, bare or in a complex, may bond to spectators, and not if one of its ligands is their like. Any other bond to one counts as another species, and so as another step. Whether such a layer would form, or last at a process's temperature, isn't tested here. Each reactant and product is at its lowest found, in a cell of its own with the whole layer. But Ru(C6H6)(tmm)* was sought by landing the free molecule, so a lower form may lie behind a barrier. A path may pass through such a form, and the values still count from the given one.", "the_layer_alone_in_rev-vdW-DF2": {"copies_by_their_bonds": {"O to 3 Ru": 20}}, "search": "The learned potential PET-MAD began 18 scans and 40 guesses with the bonds half made, tried tops in 112 further arrangements of the spectators, and refined the lowest. DFT tried 3 of its lowest paths, and a lower one may exist. Moves between sites, of the spectators too, are taken to be faster than the step.", "known_errors": ["Against 15 barriers of small molecules on Ru, Rh, Ir and NiAl, derived from measurements (three are those of functionals that match molecular beams, one of them RPBE), the mean absolute error was 0.41 eV (46% of the mean size) in rev-vdW-DF2, 0.50 (55%) in r²SCAN+rVV10, 0.35 (39%) in optB88-vdW and 0.16 (18%) in RPBE. On average rev-vdW-DF2 put the 7 from the gas 0.56 eV (77%) too low, the 5 splittings on the surface 0.29 eV (31%) too low and the 3 recombinations 0.28 eV (22%) too high. In rev-vdW-DF2, 29 differences between them of over 0.2 eV (0.87 on average) were 58% off, and 86% had the right sign. So rev-vdW-DF2 missed our pass mark (0.2 eV and 25%, with differences under 50% off and 85% right in sign). RPBE met it. Trends between faces are barely tested. No measured case had a halogen, a precursor or a large ligand, or was on Mo or a silicide.", "In all 26 whole reactions that were checked against tabulated enthalpies (of metal halides, carbonyls and RuO₄), all four methods put the way from the gaseous precursor to the film too far uphill, by a mean 1.6 to 1.9 eV a molecule (47% to 57% of the mean size). Their spread doesn't show this error, and how it's shared among the steps is unknown.", "That check is of clean faces. Among spectators only two values were checked, water's binding among O on Ru and CO's barrier to burning among O on Rh (with 0.44 of a layer, against the measured 0.5), and the mean absolute error was 0.18 eV (20% of the mean size) in rev-vdW-DF2, 0.33 (37%) in r²SCAN+rVV10, 0.18 (21%) in optB88-vdW and 0.27 (30%) in RPBE. These are too few for a pass.", "A lower arrangement may exist. A fragment that is no step's reactant has seldom had such a start.", "Of 161 random states and tops on covered faces, a search twice as long from another seed found one lower by over 0.1 eV for 29 (18%), by 1.12 eV at most, and only a higher one for 25. It found one for 1 of the 2 that had none.", "In 14 random cases with no spin in the narrower cells, VASP's r²SCAN+rVV10 gave the saddles' heights over their two ends within 0.008 eV of this program's on average (1.0% of their mean size), and 0.04 eV at worst."], "outcome": "The top is a saddle that was converged on DFT's forces, with a negative curvature along its mode. DFT relaxations from its two sides gave the structures before and after it. Those could stop at 0.05 eV/Å, so either may be a shelf and no true minimum.", "top_above_the_reactants_eV": {"covered": {"rev-vdW-DF2": 1.12, "r²SCAN+rVV10": 0.83, "optB88-vdW": 1.32, "RPBE": 2.15, "range": "1.32 eV, 97% of their mean size (0.49 eV without RPBE)"}, "clean": {"rev-vdW-DF2": 0.62, "r²SCAN+rVV10": 0.66, "optB88-vdW": 0.66, "RPBE": 0.4}}, "top_above_the_free_molecule_eV": {"covered": {"rev-vdW-DF2": 0.13, "r²SCAN+rVV10": -0.41, "optB88-vdW": 0.07, "RPBE": 2.2, "range": "2.61 eV, 372% of their mean size (0.54 eV without RPBE)", "signs": "differ"}, "clean": {"rev-vdW-DF2": -1.12, "r²SCAN+rVV10": -1.44, "optB88-vdW": -0.98, "RPBE": 0.59}}, "top_above_the_products_eV": {"covered": {"rev-vdW-DF2": 1.01, "r²SCAN+rVV10": 1.25, "optB88-vdW": 0.9, "RPBE": -0.17, "range": "1.42 eV, 171% of their mean size (0.35 eV without RPBE)"}, "clean": {"rev-vdW-DF2": 3.21, "r²SCAN+rVV10": 3.4, "optB88-vdW": 3.2, "RPBE": 2.51}}, "reaction_energy_eV": {"covered": {"rev-vdW-DF2": 0.11, "r²SCAN+rVV10": -0.42, "optB88-vdW": 0.42, "RPBE": 2.32, "range": "2.74 eV, 335% of their mean size (0.84 eV without RPBE)", "signs": "differ"}, "clean": {"rev-vdW-DF2": -2.59, "r²SCAN+rVV10": -2.74, "optB88-vdW": -2.54, "RPBE": -2.11}}, "rise_of_the_top_from_the_clean_face_eV": {"rev-vdW-DF2": 1.25, "r²SCAN+rVV10": 1.03, "optB88-vdW": 1.05, "RPBE": 1.62, "range": "0.59 eV, 48% of their mean size (0.22 eV without RPBE)", "signs": "agree"}, "rates": {"about": "By transition-state theory, at kT/h over the highest in free energy of the top and the two sides, with no tunnelling, diffusion or count of equivalent paths. Where two fragments meet, a constant is per site, and is to be multiplied by both coverages. The adsorbate's atoms vibrate harmonically on a rigid slab, with imaginary modes and those under 50 cm⁻¹ raised to that, which understates the entropy of what is loosely bound. They leave out the layer's own vibrations and the entropy of its arrangements.", "°C": [200, 300, 400], "forward": {"rev-vdW-DF2_zero_point_change_to_the_top_eV": -0.2, "rev-vdW-DF2_prefactor_over_the_top_at_300_°C_per_s": "6.7e+11", "log10_rate_constant_per_s": {"rev-vdW-DF2": [2.0, 3.7, 5.0], "r²SCAN+rVV10": [5.1, 6.3, 7.2], "optB88-vdW": [-0.1, 2.0, 3.5], "RPBE": [-13.2, -9.0, -6.0], "range": [18.3, 15.3, 13.2], "range_without_RPBE": [5.2, 4.3, 3.7]}}, "backward": {"rev-vdW-DF2_zero_point_change_to_the_top_eV": -0.13, "rev-vdW-DF2_prefactor_over_the_top_at_300_°C_per_s": "1.4e+14", "log10_rate_constant_per_s": {"rev-vdW-DF2": [4.6, 6.3, 7.6], "r²SCAN+rVV10": [2.0, 4.2, 5.8], "optB88-vdW": [5.7, 7.3, 8.4], "RPBE": [13.0, 13.1, 13.1], "range": [11.0, 8.9, 7.3], "range_without_RPBE": [3.7, 3.1, 2.6]}}, "from_the_gas": {"about": "Of an ideal gas that is trapped at every collision, and then either leaves or takes this step, on 15 sites a nm². It assumes a free way to where the path begins, which may be a ready hole in the layer, so the real chance may be orders of magnitude lower.", "collisions_per_site_and_s_at_10_Pa": [5300.0, 4800.0, 4400.0], "log10_chance_per_collision_if_the_way_in_is_free": {"rev-vdW-DF2": [-5.1, -4.9, -4.8], "r²SCAN+rVV10": [-0.1, -0.4, -0.8], "optB88-vdW": [-4.4, -4.4, -4.3], "RPBE": [-31.4, -26.8, -23.6], "range": [31.3, 26.4, 22.8], "range_without_RPBE": [5.0, 4.5, 4.0]}}}, "in_rev-vdW-DF2": {"apart": {"Ru(C6H6)(tmm)*": "it lies clear of the slab", "Ru(CH2C(CH)CH2)(C6H6)*": "Ru to 3 Ru; C to 1 Ru (×4)", "H*": "H to 3 Ru"}, "along_the_path": {"before": {"eV_against_the_top_on_the_structures_mesh": -0.4, "parting_C2–H3_Å": 1.14, "bonded": "C to 2 Ru"}, "top": {"eV_against_the_top_on_the_structures_mesh": 0.0, "parting_C2–H3_Å": 1.51, "bonded": "C to 3 Ru; H to 1 Ru (×2)"}, "after": {"eV_against_the_top_on_the_structures_mesh": -0.68, "parting_C2–H3_Å": 2.51, "bonded": "C to 3 Ru; H to 1 Ru (×2)"}}, "at_the_top": {"bonds_to_the_slab_Å": {"C2–Ru(s)": [2.14, 2.29, 2.29], "H3–Ru(s)": [1.85], "H4–Ru(s)": [1.89]}, "own_bonds_Å": {"Ru1–H3": 1.94, "C2–H4": 1.17, "Ru1–C5": 2.08, "C2–C5": 1.49, "Ru1–C6": 2.21, "C5–C6": 1.43, "Ru1–C9": 2.17, "C5–C9": 1.42, "Ru1–C12": 2.29, "Ru1–C14": 2.27, "C12–C14": 1.42, "Ru1–C16": 2.28, "C14–C16": 1.42, "Ru1–C18": 2.2, "C16–C18": 1.41, "Ru1–C20": 2.16, "C18–C20": 1.43, "Ru1–C22": 2.2, "C12–C22": 1.42, "C20–C22": 1.43}, "bader_charge_e": 0.39, "bader_charges_e": {"Ru1": 0.69, "C2": -0.33, "C5": -0.04, "C6": -0.12, "C9": -0.11, "C12": -0.07, "C14": -0.08, "C16": -0.07, "C18": -0.05, "C20": -0.09, "C22": -0.06}, "work_function_eV": {"the_layer_alone": 6.58, "with_it": 4.4}, "wavenumbers_cm-1": "574i 38 44 52 78 92 127 148 207 238 285 304 330 350 359 386 416 417 434 528 585 592 598 619 725 741 771 792 836 856 873 886 906 938 942 948 960 961 969 991 1000 1009 1011 1130 1133 1144 1271 1295 1317 1320 1371 1419 1431 1434 1456 1479 1496 1504 2257 3030 3045 3096 3100 3106 3113 3118 3120 3132 3148", "to_the_nearest_spectators_Å": ["H15–O(l) 2.15", "H11–O(l) 2.16", "H15–O(l) 2.29"], "structure_Å": "Ru1 0.00 0.00 3.65; C2 1.28 -0.84 1.50; H3 0.02 -0.03 1.71; H4 2.09 -0.01 1.61; C5 1.28 -1.44 2.86; C6 2.06 -0.76 3.84; H7 2.86 -0.09 3.52; H8 2.20 -1.23 4.81; C9 0.13 -2.15 3.33; H10 0.21 -2.67 4.28; H11 -0.58 -2.56 2.62; C12 -0.20 2.13 4.46; H13 0.41 3.00 4.22; C14 -1.34 1.83 3.67; H15 -1.59 2.47 2.83; C16 -2.15 0.69 3.93; H17 -3.00 0.48 3.28; C18 -1.77 -0.21 4.94; H19 -2.34 -1.13 5.10; C20 -0.60 0.05 5.72; H21 -0.27 -0.67 6.48; C22 0.19 1.22 5.47; H23 1.10 1.38 6.03; Ru(s) 1.22 -2.26 -0.10; Ru(s) -0.12 -0.05 -0.13; Ru(s) 2.56 -0.04 -0.22; O(l) -2.78 3.03 1.14; O(l) -1.47 -3.86 1.14; O(l) -0.11 2.96 1.14"}}, "notes": ["Ru(C6H6)(tmm)* is bound differently on the clean face (C to 1 Ru (×3)), so the two faces' values are of unlike states.", "Some of the clean face's values are from a cell of another width.", "Where a top lies below the reactants or the products, the barrier is only the rise to the higher of those."], "doubts": ["The barrier to getting through the layer from the gas has no estimate here, and may be what limits this step.", "Some of these results are doubtful; see the notes after them."], "notes_on_the_results": {"doubts": ["Ru(C6H6)(tmm)* has no bond to the surface, but a Bader charge of +0.59 e in rev-vdW-DF2. The energy of such a transfer of charge depends on the cell's area, and these functionals tend to overstate it."]}, "run_times": ["a search for a fragment's layers with the learned potential PET-MAD (137 atoms): 3,325 s on 16 vCPUs (AMD EPYC).", "anneals by molecular dynamics, and relaxations with a learned potential, and not DFT (120 atoms): 138 s on one shared H100.", "relaxations with a learned potential, and not DFT (120 atoms): 1 s on one shared H100.", "rev-vdW-DF2 relaxation of a slab in our DFT code, 4 runs (120 atoms): 88 to 175 s each on 16 vCPUs (AMD EPYC, Intel Xeon).", "rev-vdW-DF2 single point on a slab in our DFT code, with a search for lower electronic states, 3 runs (120 atoms): 62 to 1,742 s each on 16 vCPUs (AMD EPYC, Intel Xeon).", "a search for a fragment's poses with the learned potential PET-MAD (123 atoms): 1,322 s on 16 vCPUs (AMD EPYC).", "a search for a step's saddles with the learned potential PET-MAD, 2 runs (123 to 143 atoms): 3,734 to 4,502 s each on 16 vCPUs (AMD EPYC, Intel Xeon).", "a search for a fragment's poses among spectators with the learned potential PET-MAD (143 atoms): 501 s on 16 vCPUs (AMD EPYC).", "rev-vdW-DF2 search for a saddle and its ends in our DFT code, with the learned potential PET-MAD choosing the steps (143 atoms): 4,944 s on 16 vCPUs (Intel Xeon).", "r²SCAN+rVV10 single point on a slab in our DFT code, with a search for lower electronic states, 2 runs (120 to 143 atoms): 664 to 879 s each on 16 vCPUs (Intel Xeon).", "optB88-vdW single point on a slab in our DFT code, with a search for lower electronic states, 2 runs (120 to 143 atoms): 612 to 1,328 s each on 16 vCPUs (Intel Xeon).", "RPBE single point on a slab in our DFT code, with a search for lower electronic states, 2 runs (120 to 143 atoms): 104 to 165 s each on 16 vCPUs (AMD EPYC, Intel Xeon).", "a run of our DFT code that needed more memory (143 atoms): 1,280 s on 16 vCPUs (Intel Xeon).", "rev-vdW-DF2 single point on a slab in our DFT code, with a search for lower electronic states (143 atoms): 630 s on 32 vCPUs (Intel Xeon).", "rev-vdW-DF2 force constants of an adsorbate by finite differences in our DFT code, 4 runs (143 atoms): 1,130 to 6,412 s each on 16 vCPUs (AMD EPYC, Intel Xeon)."]}